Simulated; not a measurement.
{"formula": "Cs3Bi2F9", "space_group": "P321", "property": "spin–orbit splittings at the band edges", "method": {"name": "r²SCAN with spin–orbit coupling", "program": "dft", "known_error": "In our tests on 11 semiconductors with no atom heavier than tellurium, r²SCAN's split-off energies were typically 5% under the measured ones (in Carrier and Wei, arXiv:cond-mat/0403409), while its gaps are usually too narrow, and its spin splittings have had only one test against measurement (Sakano et al., arXiv:1205.3005)."}, "notes": ["The bands, and so the gap, were made self-consistent with spin–orbit coupling, with no atom moved.", "Coordinates of k are in the reciprocal axes of the conventional cell.", "The remaining notes are on the crystal's structure and ground state.", "Without spin–orbit coupling, the gap in r²SCAN of a compound of Pb, Bi or Po can be far wider than the real one, as it is in PbTe and Bi₂Te₃.", "With spin–orbit coupling a gap in r²SCAN is usually too narrow, so it needn't be nearer the real one than the gap without."], "values": {"r²SCAN_gap_without_the_coupling_eV": 5.06, "r²SCAN_gap_with_the_coupling_eV": 3.91, "valence_top_at": "Γ", "conduction_bottom_at": "near k = (0, 0, 0.42)", "valence_spin_splitting_meV": 0, "valence_spin_splitting_coefficient_α_eV_Å": 0.06, "conduction_spin_splitting_meV": 27, "conduction_spin_splitting_coefficient_α_eV_Å": 0.22}, "structure": {"cell": {"a": 7.107, "c": 8.028}, "sites": [["Cs", "1a", 0, 0, 0], ["Cs", "2d", "1/3", "2/3", 0.3727], ["Bi", "2d", "1/3", "2/3", 0.8653], ["F", "3e", 0.4095, 0, 0], ["F", "6g", 0.124, 0.7148, 0.7021]], "relaxed_in": "r²SCAN", "starting_structure": "a calculated one, made by putting other elements into a structure from the Materials Project or the Crystallography Open Database and relaxing it with the learned potential PET-OMat"}, "ground_state": {"method": "r²SCAN", "program": "dft", "energy_above_hull_meV_per_atom": 37, "magnetic_order": "none"}, "notes_on_the_results": {"notes": ["Without the coupling, neither edge is a threefold level that lies clear of the other bands, so no split-off energy is given.", "Spins at the valence edge: the band's two branches lie within 1 meV of each other. Near Γ they part by 2αk, with a linear coefficient α of 0.06 eV Å across [0 0 1] and next to nothing along it. The spins point towards the point or away from it, in a radial pattern. Their component along any one axis makes up at most 50% of their squared length, with each direction of k weighted by its splitting squared. Rashba's pattern makes up 0% of the spins' squared length, with the same weights.", "Spins at the conduction edge: the band's two branches lie 27 meV apart. The edge lies 0.065 Å⁻¹ from A, where time reversal makes them meet, and 8.7 meV lower than the band there. Near A they part by 2αk, with a linear coefficient α of 0.22 eV Å in every direction. The spins point towards the point or away from it, in a radial pattern. Their component along any one axis makes up at most 61% of their squared length, with each direction of k weighted by its splitting squared. But the spin–orbit field that splits the branches keeps less to one axis than the spins do, since they follow it more fully along some axes than along others. The field's share, which is the largest α² over the sum of α² along α's three principal axes, is 35%, and counts as the overall share. Rashba's pattern makes up 0% of the spins' squared length, with the same weights."]}, "run_times": {"this_property": ["r²SCAN+SOC single point with band energies (14 atoms, 36 k-points, with a search for the band edges over many further k-points): 34 s on 16 vCPUs (AMD EPYC)."]}}